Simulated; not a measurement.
{"formula": "Y4AuBiSe2", "space_group": "P2/m", "property": "electric field gradients and quadrupole couplings", "method": {"name": "r²SCAN+rVV10", "program": "dft", "known_error": "These runs use's own PAW data, which differ from the ground state's."}, "notes": ["Spin–orbit coupling is left out, which can move the gradients at and beside Au and Bi. In our tests it moved some heavy elements' by next to nothing, and Bi's in Bi₂Se₃ by over half."], "caution": "Some of these results are doubtful; see the notes after them.", "values": {"sites": {"Y1": {"Vzz_1e21_V_per_m2": -1.0, "asymmetry": 0.26}, "Y2": {"Vzz_1e21_V_per_m2": -0.63, "asymmetry": 0.5}, "Au": {"Vzz_1e21_V_per_m2": -35.4, "asymmetry": 0.16, "isotope": "197Au", "quadrupole_coupling_size_MHz": 468, "highest_NQR_line_MHz": 235}, "Bi": {"Vzz_1e21_V_per_m2": 9.97, "asymmetry": 0.42, "Vzz_axis": "at 56° to its shortest bond (to Y)", "isotope": "209Bi", "quadrupole_coupling_size_MHz": 102, "highest_NQR_line_MHz": 16.7}, "Se1": {"Vzz_1e21_V_per_m2": -2.78, "asymmetry": 0.06}, "Se2": {"Vzz_1e21_V_per_m2": -3.15, "asymmetry": 0.26}}}, "structure": {"cell": {"a": 7.139, "b": 4.124, "c": 7.476, "beta": 108.49}, "sites": [["Y", "2m", 0.235, 0, 0.7377], ["Y", "2n", 0.2377, 0.5, 0.2538], ["Au", "1a", 0, 0, 0], ["Bi", "1e", 0.5, 0.5, 0], ["Se", "1f", 0, 0.5, 0.5], ["Se", "1g", 0.5, 0, 0.5]], "relaxed_in": "r²SCAN+rVV10", "starting_structure": "a calculated one from the Alexandria database"}, "ground_state": {"method": "r²SCAN+rVV10", "program": "dft", "energy_above_hull_meV_per_atom": 79, "magnetic_order": "none"}, "notes_on_the_results": {"notes": ["The gradients are for atoms at rest. Vzz is the tensor's principal value of largest size. A coupling is the size of eQVzz/h, for the isotope's tabulated quadrupole moment Q (Stone, IAEA, INDC(NDS)-0833, 2021, and for Bi arXiv:2503.19488). A site's number counts its element's sites in the structure's order.", "By Löwdin's projections in the DFT code, Bi's p orbital along the axis of Vzz holds 1.30 electrons, and the two across it 1.33 each on average. These counts move charge from anions to cations, so they compare only between sites with like neighbours, and to about 0.03 electron. In our tests an imbalance of under 0.2 electron followed the gradient poorly.", "The gradient at Au is less sure than the known error says. Those of linear gold(I) were 11 to 38% too small, and those of square-planar gold(III) up to 1.9 mm/s off, most of all where the measured one is near zero.", "At Y1, Y2, Au, Se1 and Se2, a coarser mesh of k-points may change the gradient by up to a quarter, or by 0.04 × 10²¹ V/m² where it is small."]}, "run_times": {"this_property": ["r²SCAN+rVV10 single point with electric field gradients (8 atoms, 1,936 k-points): 34 s on 16 vCPUs (Intel Xeon).", "r²SCAN+rVV10 single point with electric field gradients on a coarser k-mesh as a check (8 atoms, 936 k-points): 3.2 min on 4 vCPUs (Intel Xeon).", "r²SCAN+rVV10 single point (8 atoms, 420 k-points): 19 s on 16 vCPUs (AMD EPYC).", "Together these used 27 vCPU-minutes."]}}